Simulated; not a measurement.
{"formula": "Ga2SbAs", "space_group": "I-42d", "property": "Seebeck coefficient against doping and temperature", "of": {"carriers": "holes"}, "method": {"name": "Boltzmann equation at a constant relaxation time, on HSE06's bands with spin–orbit coupling, as our own script fitted them to its levels and r²SCAN's", "program": "The DFT code and BoltzTraP2 26.3.1", "known_error": "In our tests on 16 doped crystals with gaps under 1 eV in r²SCAN, it missed 66 measured coefficients by 20 μV/K in the median, and nine in ten by under 70."}, "notes": ["BoltzTraP2 interpolated the bands from 182 k-points that symmetry leaves distinct, and misses further points near the edges by about 2 meV.", "Each mass is that of one parabolic band with as many holes and the same conductivity or Seebeck coefficient.", "The values without an axis are for grains of all orientations side by side.", "While one sign of carrier conducts, the coefficient depends on how the relaxation time changes with energy, and not on its length. The second set of values has scattering in proportion to the density of states, which in doped crystals missed measurements by more, nearly always falling short, and sometimes had the wrong sign.", "Doping only moves the Fermi level in the static crystal's bands, which is crude at 10²¹ per cm³. Phonon drag and polarons are left out, and whether the crystal can be so doped or so heated isn't calculated.", "The remaining notes are on the crystal's structure and ground state.", "Without spin–orbit coupling, a narrow gap in r²SCAN+rVV10 of a compound of Sb, Te, Hg or Tl can be too wide as well as too narrow.", "With spin–orbit coupling a gap in r²SCAN+rVV10 is usually too narrow, so it needn't be nearer the real one than the gap without."], "caution": "Some of these results are doubtful; see the notes after them.", "structure": {"cell": {"a": 5.88, "c": 11.717}, "sites": [["Ga", "8d", 0.2749, 0.25, 0.125], ["Sb", "4a", 0, 0, 0], ["As", "4b", 0, 0, 0.5]], "relaxed_in": "r²SCAN+rVV10", "starting_structure": "a calculated one from the Alexandria database"}, "values": {"net_doping_per_cm3": [1e+18, 1e+19, 1e+20, 1e+21], "seebeck_coefficient_microvolt_per_K": {"300 K": [402, 218, 81, 30], "600 K": [514, 319, 151, 58], "900 K": [577, 387, 207, 85]}, "seebeck_coefficient_with_scattering_by_density_of_states_microvolt_per_K": {"300 K": [303, 143, 40, 12], "600 K": [427, 238, 86, 23], "900 K": [421, 300, 129, 35]}, "seebeck_coefficient_by_axis_microvolt_per_K": {"a": {"300 K": [408, 220, 80, 31], "600 K": [514, 319, 150, 60], "900 K": [577, 387, 207, 86]}, "c": {"300 K": [391, 214, 83, 28], "600 K": [513, 319, 152, 55], "900 K": [577, 387, 206, 83]}}, "conductivity_over_relaxation_time_1e18_per_ohm_m_s": {"300 K": [0.081, 0.78, 7.0, 56], "600 K": [0.073, 0.72, 6.7, 56], "900 K": [0.068, 0.67, 6.4, 55]}, "conductivity_over_relaxation_time_by_axis_1e18_per_ohm_m_s": {"a": {"300 K": [0.078, 0.78, 6.9, 56], "600 K": [0.072, 0.71, 6.6, 56], "900 K": [0.067, 0.66, 6.3, 55]}, "c": {"300 K": [0.086, 0.8, 7.1, 57], "600 K": [0.074, 0.73, 6.8, 56], "900 K": [0.069, 0.68, 6.5, 55]}}, "undoped_seebeck_coefficient_microvolt_per_K": {"600 K": -579, "900 K": -396}, "undoped_seebeck_coefficient_with_scattering_by_density_of_states_microvolt_per_K": {"600 K": -808, "900 K": -538}, "undoped_seebeck_coefficient_by_axis_microvolt_per_K": {"a": {"600 K": -583, "900 K": -402}, "c": {"600 K": -572, "900 K": -383}}, "undoped_conductivity_over_relaxation_time_1e18_per_ohm_m_s": {"600 K": 0.0002, "900 K": 0.01}, "undoped_conductivity_over_relaxation_time_by_axis_1e18_per_ohm_m_s": {"a": {"600 K": 0.0002, "900 K": 0.01}, "c": {"600 K": 0.00021, "900 K": 0.01}}, "undoped_carriers_of_each_sign_per_cm3": {"600 K": 500000000000000.0, "900 K": 3.5e+16}, "fermi_level_below_the_valence_band_top_eV": {"300 K": [-0.04, 0.02, 0.15, 0.47], "600 K": [-0.16, -0.04, 0.12, 0.46], "900 K": [-0.31, -0.12, 0.08, 0.45]}, "conductivity_mass_in_electron_masses": {"300 K": [0.35, 0.36, 0.4, 0.5], "600 K": [0.39, 0.39, 0.42, 0.5], "900 K": [0.42, 0.42, 0.44, 0.51]}, "seebeck_mass_in_electron_masses": {"300 K": [0.49, 0.52, 0.61, 0.99], "600 K": [0.58, 0.59, 0.66, 0.99], "900 K": [0.67, 0.68, 0.73, 1.0]}, "highest_power_factor_over_relaxation_time_1e10_W_per_m_K2_s": {"300 K": 5.1, "600 K": 19, "900 K": 40}, "doping_at_that_power_factor_per_cm3": {"300 K": 8e+20, "600 K": 8e+20, "900 K": 1e+21}, "seebeck_coefficient_at_that_power_factor_microvolt_per_K": {"300 K": 34, "600 K": 64, "900 K": 85}, "with_a_coefficient_of_at_least_100_microvolt_per_K": {"highest_power_factor_over_relaxation_time_1e10_W_per_m_K2_s": {"300 K": 4.7, "600 K": 17, "900 K": 39}, "doping_at_that_power_factor_per_cm3": {"300 K": 5e+19, "600 K": 3e+20, "900 K": 7e+20}, "seebeck_coefficient_at_that_power_factor_microvolt_per_K": {"300 K": 115, "600 K": 100, "900 K": 101}}, "gap_of_these_bands_eV": 0.97}, "ground_state": {"method": "r²SCAN+rVV10", "program": "dft", "energy_above_hull_meV_per_atom": 17, "magnetic_order": "none"}, "notes_on_the_results": {"notes": ["The bands are r²SCAN's, corrected by a fit to HSE06's own levels at 41 k-points. Near the edges the fit misses a point that is left out of it by about 4 meV, on average.", "The bands have a gap of 0.97 eV, against a gap of 0.55 eV in r²SCAN with spin–orbit coupling. HSE06 was made self-consistent on a thin k-mesh, which can widen a narrow gap by about 0.05 eV.", "Within 0.3 eV of their top, the valence bands have maxima at Γ (one valley) and at Γ (one valley, 0.03 eV lower).", "The undoped values hang on the gap, and the coefficient above all on the assumption that electrons and holes have the same relaxation time. At 600 and 900 K they hold only for a perfect crystal, since a real one's defects can outnumber so few carriers. At 600 K the coefficient can be tens of μV/K off, since the sums count no state over 18 kT from the Fermi level. At 300 K the gap is too wide for the sums to give them.", "The highest power factor is sought among the dopings of 10¹⁷ to 10²¹ per cm³ that give the coefficient the carriers' own sign, and leave the Fermi level within 0.5 eV of the gap. At 900 K it is still rising at one of those limits. At 300, 600 and 900 K its coefficient is under 100 μV/K in size, so the carriers' own conduction of heat would leave a poor thermoelectric."]}, "run_times": {"this_property": ["r²SCAN single point, 2 runs (8 atoms): 12 s (200 k-points) and 13 s (75 k-points) on 4 vCPUs.", "r²SCAN single point with band energies, 2 runs (8 atoms, 147 k-points): 14 s (bands at 70 k-points) and 15 s (bands at 3 k-points) on 4 vCPUs (Intel Xeon).", "r²SCAN+SOC single point with band energies, 5 runs (8 atoms, 5×5×5 k-mesh): from 9 s (bands at 5 k-points) to 39 s (bands at 85 k-points) on 16 vCPUs (AMD EPYC), summing to 2.0 min.", "r²SCAN+SOC single point with band energies (8 atoms, 5×5×5 k-mesh, bands at 4 k-points): 30 s on 4 vCPUs (AMD EPYC).", "Gaussian-process model of a hybrid's correction to the bands, 3 runs: 2 s each on 4 vCPUs (AMD EPYC), summing to 6 s.", "HSE06+SOC single point with band energies, 2 runs (8 atoms, 16 k-points, light settings): 3.0 min (bands at 16 k-points) and 3.6 min (bands at 20 k-points) on 16 vCPUs (AMD EPYC).", "BoltzTraP2, band interpolation and Boltzmann transport (8 atoms, 18 bands, 182 irreducible k-points): 9 s on 4 vCPUs (AMD EPYC).", "BoltzTraP2, band interpolation and search for valleys (8 atoms, 18 bands, 182 irreducible k-points): 8 s on 4 vCPUs (AMD EPYC).", "Together these used 2.4 vCPU-hours."]}}